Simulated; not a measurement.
{"material": "amorphous SiO₂/largely crystalline HfO₂ with an oxide layer of 50% Mg and 50% Sc, at 10.9×10¹⁴ cations/cm²", "family": "thinner and thicker dipole layers between amorphous silica and largely crystalline hafnia", "design": {"dopant": "Sc", "codopant": "Mg", "share": 50, "cations": 12}, "added_cations_1e14_per_cm2": {"Mg": 5.44, "Sc": 5.44}, "method": "Learned potentials made this structure. NEP89 quenched the two films, and PET-MAD relaxed them, and then, with every mass set to 25 u, melted the middle of the stack at 5000 K, held it at 3200 K for 4.5 ps, cooled it to 1400 K in 9 ps and then to 100 K, and relaxed it. r²SCAN at 500 eV (PAW, Γ point, dipole correction) then relaxed it for up to 12 steps, towards 0.12 eV/Å. Atoms tagged 0 stayed where the potentials put them, and those tagged 2 moved as one body. The undoped stacks' and crystalline oxides' values were calculated beforehand in the DFT code, with the same PAW files. A threshold shift is the vacuum step of a blank, which is the same stack with a layer of HfO₂, less this stack's. The blank's layer has as many cations as this one. What HSE06 adds to the blank is taken from a blank with eight. No cell was tested for whether bonds still join the silica to the hafnia.", "check_against_measurements": "At this dose the method failed its check. With La, Al and Y, mean shifts from the blank were 0.37 V off, where predicting no shift gives 0.29, though the three came out in the measured order. From the stack with no layer, which wasn't the check's zero, they were 0.20 V off. The measured values were interpolated or scaled from other doses, and the other elements and quantities are unchecked at this one. Measured with Mg alone, in other stacks: −0.2 V (Ritzenthaler et al., ICICDT 2015) and −0.5 V (Sato et al., VLSI Symposium 2008), both at unknown doses. Measured with Sc alone, in other stacks: −0.05 V for a whole film of its oxide, with fixed charge taken out (Adachi et al., ECS Transactions 11(4), 157, 2007).", "limits": "There is no silicon channel, gate metal or fixed charge, and the layer was put at the interface by hand. The potentials have no explicit long-range electrostatics. PET-MAD's energies favour large dipoles more than r²SCAN's do, so it probably exaggerates differences between layers. The slab's free faces can set its gap. The melt's height is fixed by an assumed volume for each oxide, which the added thickness mostly repeats.", "note": "This is one small glass. Its step scatters from glass to glass by 0.6 to 1.2 V, depending on the layer, so only the mean of many is a prediction. A state's shares are as the DFT code divides it among the atoms, and another division would give other shares.", "zero_of_the_shifts": "The blank only adds HfO₂ to HfO₂, which should shift nothing, yet its vacuum step lies 0.41 ± 0.05 V from that of the stack with no layer, for an unknown cause. So the zero of these shifts is unsure by about that much, and those from the blank were mostly more negative than the measured ones.", "threshold_shift_of_all_cells_V": {"mean": -0.558, "standard_error": 0.078, "cells": 127, "mean_from_the_stack_with_no_layer": -0.146}, "r2SCAN": {"vacuum_step_hafnia_less_silica_eV": -0.041, "slab_gap_eV": 3.684, "highest_filled_state_shares": {"O": 0.93, "Si": 0.0, "Hf": 0.0, "Mg": 0.05, "Sc": 0.0}, "lowest_empty_state_shares": {"O": 0.63, "Si": 0.14, "Hf": 0.02, "Mg": 0.05, "Sc": 0.16}, "threshold_shift_V": -2.75, "largest_force_left_eV_per_angstrom": 0.099, "dopants": {"Mg": {"effective_coordination_number": 4.08, "oxygen_bond_angstrom": 1.997, "share_of_its_oxygens_on_Si": 0.43, "share_of_its_oxygens_on_Hf": 0.38}, "Sc": {"effective_coordination_number": 4.54, "oxygen_bond_angstrom": 2.04, "share_of_its_oxygens_on_Si": 0.27, "share_of_its_oxygens_on_Hf": 0.55}}, "Si_O_Si_bridges": 44, "oxygens_on_one_Si": 8, "O_O_bonds": 0}, "structure_from_the_learned_potentials": {"cell_angstrom": [10.5, 10.5, 29.0], "elements": "O O O O O O Si O O O O Si O Si O O O O O O Si Si O O O Si O O Si Si O O Si O O O Si Si O O O Si O Si O Si O O O O O Si Si Si O O Si Si O Si O Si O Si O O O Si O O O Si O Hf Hf O O Hf O Hf Hf O O Hf O O Hf O O O O O Hf Hf Hf O O O O O O Hf O Hf O O O Hf O Hf O Hf Hf Hf O O Hf O O O O O O Hf O O O O O O O O Hf O O O Hf Hf O O Hf Hf O O O Mg O O O O O Mg Sc Mg Mg O O O Sc O Sc O O Sc Mg Sc Mg O Sc O O", "tags": "011100101001001010101011100101000010110010110100011001110010010011011101122211221122222221111111222122221222111221111121211112221121122121222111111111111111111111111111111", "positions_angstrom": [[5.513, 0.102, 5.409], [9.762, 0.711, 9.762], [10.337, 6.402, 11.893], [6.203, 6.836, 10.19], [1.048, 9.253, 6.172], [4.401, 6.578, 8.297], [4.329, 3.586, 9.533], [0.268, 1.223, 5.368], [5.992, 1.595, 12.382], [9.171, 1.807, 7.354], [7.974, 6.078, 5.24], [4.416, 2.141, 12.169], [6.774, 4.021, 6.218], [9.333, 6.546, 7.981], [8.311, 0.487, 11.877], [2.059, 8.61, 8.486], [9.799, 8.934, 10.967], [5.366, 3.629, 8.3], [9.297, 6.745, 9.584], [2.837, 3.448, 8.859], [5.205, 7.618, 9.207], [8.251, 4.642, 6.018], [4.577, 4.885, 10.481], [8.068, 7.221, 12.093], [7.005, 4.558, 11.681], [6.03, 10.327, 8.423], [4.247, 4.987, 6.255], [6.387, 0.156, 9.992], [10.263, 1.562, 8.506], [2.517, 8.633, 10.014], [8.074, 7.434, 7.427], [4.642, 2.486, 6.001], [9.298, 1.867, 5.734], [9.106, 3.44, 5.296], [0.465, 0.443, 12.194], [2.879, 0.58, 5.908], [6.713, 0.303, 11.608], [1.401, 6.058, 11.589], [4.71, 0.629, 7.882], [7.489, 8.835, 5.313], [4.062, 3.357, 13.108], [4.408, 0.924, 6.292], [1.929, 7.423, 10.877], [1.945, 0.802, 11.587], [7.22, 0.104, 7.369], [5.68, 6.048, 14.212], [5.75, 8.758, 8.186], [9.016, 5.047, 7.408], [2.831, 7.26, 6.352], [1.736, 2.267, 10.952], [2.213, 10.102, 10.541], [1.318, 0.357, 6.288], [1.547, 7.996, 7.079], [1.537, 3.411, 9.834], [3.308, 0.929, 12.47], [1.422, 4.84, 10.548], [7.268, 7.373, 5.993], [4.265, 6.544, 6.675], [6.283, 9.506, 12.449], [5.257, 3.793, 6.687], [1.049, 0.831, 7.825], [5.874, 5.557, 11.221], [5.643, 7.14, 6.033], [7.098, 10.354, 5.758], [4.464, 2.334, 10.545], [4.161, 8.406, 10.251], [0.276, 7.023, 7.361], [9.716, 0.026, 11.22], [2.135, 5.81, 12.979], [0.214, 3.043, 9.008], [8.124, 0.929, 5.096], [9.274, 7.411, 11.086], [3.745, 2.085, 18.444], [0.406, 1.866, 23.474], [0.407, 7.121, 23.472], [5.659, 3.019, 23.895], [9.098, 3.821, 13.483], [5.595, 3.275, 18.75], [9.161, 8.271, 23.896], [9.158, 9.706, 22.368], [0.182, 0.482, 19.631], [9.082, 9.913, 20.286], [2.152, 8.268, 23.898], [7.406, 7.122, 23.477], [7.406, 0.617, 21.887], [3.906, 0.617, 21.885], [2.157, 4.455, 22.375], [5.657, 8.27, 23.904], [9.157, 5.828, 23.845], [5.705, 4.608, 20.302], [7.108, 1.91, 18.004], [3.975, 7.205, 17.992], [5.652, 8.443, 18.517], [2.124, 8.551, 18.127], [7.403, 0.634, 19.746], [9.143, 7.124, 19.448], [7.41, 3.343, 22.08], [3.907, 5.868, 21.89], [0.41, 5.86, 21.892], [7.359, 9.725, 18.219], [0.408, 3.334, 22.083], [3.906, 7.119, 23.476], [5.654, 0.579, 23.842], [2.156, 9.704, 22.367], [0.537, 1.954, 18.199], [0.407, 8.584, 22.074], [2.16, 5.826, 23.846], [5.658, 4.459, 22.371], [6.607, 4.807, 14.653], [4.019, 0.585, 19.726], [7.12, 7.146, 17.833], [5.656, 9.707, 22.372], [9.161, 4.457, 22.374], [7.436, 6.009, 19.706], [5.686, 7.148, 20.015], [9.151, 4.666, 20.197], [2.222, 2.33, 16.913], [5.646, 9.81, 20.18], [2.155, 3.016, 23.903], [9.062, 1.849, 19.795], [3.907, 3.342, 22.086], [2.174, 7.358, 19.815], [2.184, 4.846, 20.298], [3.854, 5.989, 19.787], [4.246, 4.701, 18.313], [9.156, 0.576, 23.84], [3.908, 8.59, 22.087], [0.406, 0.61, 21.888], [7.324, 4.512, 18.283], [5.682, 1.833, 20.137], [7.406, 5.869, 21.892], [0.426, 4.61, 18.322], [9.084, 8.169, 17.546], [9.157, 3.018, 23.9], [5.655, 5.828, 23.845], [4.009, 9.754, 18.146], [7.407, 1.873, 23.47], [0.517, 6.062, 19.725], [7.406, 8.59, 22.086], [2.156, 0.574, 23.839], [3.906, 1.869, 23.471], [9.299, 3.402, 18.513], [2.127, 10.256, 20.042], [2.515, 8.465, 16.114], [7.938, 1.736, 14.972], [7.274, 3.1, 13.615], [3.584, 8.738, 13.679], [8.508, 9.391, 15.893], [5.313, 6.351, 12.583], [4.211, 6.005, 14.878], [0.247, 9.566, 18.167], [4.796, 8.305, 12.26], [2.58, 7.236, 14.498], [9.64, 2.818, 14.977], [7.663, 5.366, 16.375], [1.07, 3.145, 15.372], [0.626, 7.105, 17.794], [3.53, 3.602, 16.076], [2.632, 4.123, 14.428], [1.904, 5.733, 15.666], [3.812, 9.86, 15.387], [6.415, 7.37, 14.741], [5.853, 10.097, 15.497], [7.37, 0.593, 16.418], [8.609, 5.348, 12.586], [0.165, 5.431, 16.501], [3.66, 5.542, 16.72], [9.143, 6.684, 16.19], [7.214, 9.045, 14.395], [9.155, 3.948, 16.547], [2.65, 0.786, 15.913]]}, "structure_after_r2SCAN": {"cell_angstrom": [10.5, 10.5, 29.0], "elements": "O O O O O O Si O O O O Si O Si O O O O O O Si Si O O O Si O O Si Si O O Si O O O Si Si O O O Si O Si O Si O O O O O Si Si Si O O Si Si O Si O Si O Si O O O Si O O O Si O Hf Hf O O Hf O Hf Hf O O Hf O O Hf O O O O O Hf Hf Hf O O O O O O Hf O Hf O O O Hf O Hf O Hf Hf Hf O O Hf O O O O O O Hf O O O O O O O O Hf O O O Hf Hf O O Hf Hf O O O Mg O O O O O Mg Sc Mg Mg O O O Sc O Sc O O Sc Mg Sc Mg O Sc O O", "tags": "011100101001001010101011100101000010110010110100011001110010010011011101122211221122222221111111222122221222111221111121211112221121122121222111111111111111111111111111111", "positions_angstrom": [[5.513, 0.102, 5.409], [9.776, 0.669, 9.739], [10.304, 6.322, 11.86], [6.199, 6.871, 10.162], [1.048, 9.253, 6.172], [4.401, 6.578, 8.297], [4.327, 3.55, 9.517], [0.268, 1.223, 5.368], [5.992, 1.474, 12.336], [9.171, 1.807, 7.354], [7.974, 6.078, 5.24], [4.449, 2.066, 12.088], [6.774, 4.021, 6.218], [9.333, 6.546, 7.981], [8.306, 0.431, 11.838], [2.059, 8.61, 8.486], [9.799, 8.898, 11.001], [5.366, 3.629, 8.3], [9.253, 6.762, 9.589], [2.837, 3.448, 8.859], [5.18, 7.637, 9.199], [8.251, 4.642, 6.018], [4.562, 4.864, 10.429], [8.103, 7.223, 12.222], [7.121, 4.56, 11.36], [6.03, 10.327, 8.423], [4.247, 4.987, 6.255], [6.403, 0.146, 9.965], [10.263, 1.562, 8.506], [2.486, 8.653, 10.019], [8.074, 7.434, 7.427], [4.642, 2.486, 6.001], [9.298, 1.867, 5.734], [9.106, 3.44, 5.296], [0.459, 0.456, 12.173], [2.879, 0.58, 5.908], [6.723, 0.19, 11.578], [1.364, 6.037, 11.49], [4.71, 0.629, 7.882], [7.489, 8.835, 5.313], [4.15, 3.336, 12.949], [4.408, 0.924, 6.292], [1.853, 7.467, 10.88], [1.929, 0.83, 11.558], [7.22, 0.104, 7.369], [5.674, 5.745, 14.083], [5.75, 8.758, 8.186], [9.016, 5.047, 7.408], [2.831, 7.26, 6.352], [1.726, 2.322, 10.965], [2.177, 10.142, 10.487], [1.318, 0.357, 6.288], [1.547, 7.996, 7.079], [1.522, 3.428, 9.801], [3.303, 0.907, 12.412], [1.358, 4.915, 10.352], [7.268, 7.373, 5.993], [4.265, 6.544, 6.675], [6.302, 9.342, 12.303], [5.257, 3.793, 6.687], [1.049, 0.831, 7.825], [5.907, 5.511, 11.092], [5.643, 7.14, 6.033], [7.098, 10.354, 5.758], [4.499, 2.26, 10.467], [4.121, 8.396, 10.237], [0.276, 7.023, 7.361], [9.719, -0.002, 11.206], [2.14, 5.647, 12.804], [0.201, 3.037, 8.991], [8.124, 0.929, 5.096], [9.254, 7.38, 11.123], [3.703, 1.68, 18.17], [0.39, 1.364, 23.16], [0.391, 6.618, 23.158], [5.643, 2.517, 23.581], [9.081, 3.552, 13.261], [5.584, 2.822, 18.451], [9.144, 7.768, 23.583], [9.142, 9.203, 22.054], [0.151, 0.042, 19.336], [9.071, 9.452, 19.976], [2.136, 7.766, 23.584], [7.39, 6.62, 23.163], [7.39, 0.114, 21.573], [3.89, 0.114, 21.571], [2.141, 3.952, 22.061], [5.641, 7.768, 23.59], [9.141, 5.326, 23.531], [5.701, 4.12, 20.006], [7.086, 1.436, 17.704], [3.919, 6.824, 17.757], [5.661, 7.971, 18.221], [2.062, 8.129, 17.946], [7.392, 0.16, 19.433], [9.118, 6.643, 19.173], [7.394, 2.84, 21.766], [3.891, 5.365, 21.576], [0.394, 5.357, 21.578], [7.395, 9.239, 17.918], [0.392, 2.831, 21.769], [3.89, 6.616, 23.162], [5.638, 0.076, 23.528], [2.14, 9.201, 22.053], [0.51, 1.515, 17.897], [0.391, 8.081, 21.76], [2.143, 5.324, 23.532], [5.642, 3.957, 22.057], [6.569, 4.445, 14.413], [4.022, 0.137, 19.394], [7.111, 6.664, 17.554], [5.64, 9.205, 22.059], [9.144, 3.955, 22.06], [7.412, 5.526, 19.419], [5.674, 6.678, 19.723], [9.143, 4.179, 19.885], [2.207, 2.016, 16.657], [5.626, 9.333, 19.856], [2.139, 2.513, 23.589], [9.031, 1.385, 19.48], [3.891, 2.839, 21.772], [2.144, 6.879, 19.591], [2.176, 4.346, 19.978], [3.826, 5.54, 19.515], [4.277, 4.301, 18.028], [9.14, 0.074, 23.527], [3.892, 8.088, 21.774], [0.39, 0.107, 21.575], [7.304, 4.044, 17.992], [5.663, 1.36, 19.822], [7.39, 5.366, 21.579], [0.431, 4.146, 18.008], [9.086, 7.74, 17.292], [9.141, 2.516, 23.586], [5.639, 5.326, 23.531], [4.095, 9.385, 17.741], [7.391, 1.37, 23.156], [0.494, 5.577, 19.437], [7.39, 8.088, 21.772], [2.139, 0.071, 23.525], [3.89, 1.366, 23.157], [9.289, 2.942, 18.2], [2.128, 9.75, 19.649], [2.432, 8.184, 15.958], [8.027, 1.341, 14.711], [7.308, 2.764, 13.526], [3.624, 8.518, 13.627], [8.596, 8.967, 15.59], [5.367, 6.213, 12.491], [4.2, 5.747, 14.715], [0.185, 9.14, 17.879], [4.804, 8.166, 12.214], [2.571, 7.025, 14.365], [9.677, 2.456, 14.691], [7.639, 5.01, 16.145], [1.054, 2.887, 15.116], [0.612, 6.68, 17.563], [3.505, 3.297, 15.826], [2.606, 3.904, 14.218], [1.897, 5.45, 15.447], [3.896, 9.54, 15.421], [6.498, 6.958, 14.717], [5.951, 9.678, 15.208], [7.434, 0.146, 16.116], [8.593, 5.169, 12.52], [0.152, 5.004, 16.21], [3.631, 5.204, 16.502], [9.154, 6.28, 15.906], [7.363, 8.544, 14.104], [9.122, 3.545, 16.261], [2.697, 0.523, 15.621]]}, "run_times": ["melt and quench of 2 cells with the learned potential PET-MAD, 64 runs (171 atoms): 2,186 to 6,576 s each on 4 vCPUs (AMD EPYC, Intel Xeon).", "r²SCAN relaxation, 127 runs (171 atoms): 106 to 808 s each on 16 vCPUs (AMD EPYC, Intel Xeon).", "HSE06 single point, 4 runs (171 atoms): 643 to 748 s each on 16 vCPUs (AMD EPYC)."]}